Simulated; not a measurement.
{"formula": "HfZrPdCu", "space_group": "Amm2", "property": "plasma frequency and Fermi velocity", "method": {"name": "r²SCAN", "program": "The DFT code and BoltzTraP2 26.3.1", "known_error": "In our tests on 28 metals, its plasma frequencies missed the measured ones by 13% in the median and were mostly too high, most of all in the magnets Fe and FeSn, at 1.7 and 2.6 times the measured."}, "notes": ["BoltzTraP2 interpolated the bands from 1595 irreducible k-points. The sums over the Fermi surface are at 300 K, without spin–orbit coupling. The plasma frequency is Drude's, unscreened. All electrons are taken to have one mean free path λ, which isn't calculated. Correlations that make electrons heavier are left out.", "These are the figures of the magnetic order that is given, and can change much with that order."], "caution": "The crystal's structure or ground state is in some doubt; see the notes after the results.", "values": {"plasma_frequency_eV": 2.92, "rms_fermi_velocity_1e5_m_per_s": 2.96, "resistivity_times_mean_free_path_1e-16_ohm_m2": 18.5, "lowest_plasma_frequency_eV": 2.48, "highest_plasma_frequency_eV": 3.48, "resistivity_times_mean_free_path_along_best_axis_1e-16_ohm_m2": 14.6, "resistivity_times_mean_free_path_along_worst_axis_1e-16_ohm_m2": 21.8}, "structure": {"cell": {"a": 4.252, "b": 3.309, "c": 10.257}, "sites": [["Hf", "2a", 0, 0, 0], ["Zr", "2b", 0.5, 0, 0.2902], ["Pd", "2b", 0.5, 0, 0.5652], ["Cu", "2a", 0, 0, 0.7271]], "relaxed_in": "r²SCAN", "starting_structure": "a calculated one from the Alexandria database"}, "ground_state": {"method": "r²SCAN", "program": "dft", "energy_above_hull_meV_per_atom": 45, "magnetic_order": "antiferromagnetic", "kind_of_order_is_decided_in_this_method": false}, "notes_on_the_results": {"notes": ["The plasma frequency is 3.48 eV along b, 2.72 along c and 2.48 along a, with a root mean square of 2.92. On their own k-mesh, these sums have 0.67 states per eV and atom at the Fermi level.", "The resistivity times λ is 14.6 × 10⁻¹⁶ Ω m² along b, 21.1 along c and 21.8 along a, with a harmonic mean of 18.5.", "The remaining notes are on the crystal's structure and ground state.", "The magnetic order is undecided, since the lowest states are too close to rank with confidence. DFT often gives a metal weak moments that the real one lacks, so this one's may not be real."]}, "run_times": {"this_property": ["r²SCAN single point with band energies, 10 runs (8 atoms, 1,440 k-points, spin-polarised): from 1.7 min (bands at 315 k-points) to 2.7 min (bands at 320 k-points) on 16 vCPUs (Intel Xeon), summing to 23 min.", "BoltzTraP2, band interpolation and Boltzmann transport, 4 runs (8 atoms, 16 bands): from 5 s (100 irreducible k-points) to 24 s (1,595 irreducible k-points) on 4 vCPUs, summing to 42 s.", "Together these used 6.2 vCPU-hours."]}}